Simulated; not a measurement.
{"formula": "CeMnI6", "space_group": "P-31m", "property": "magnetic ordering temperature, exchange couplings and magnons", "method": {"name": "r²SCAN+U+rVV10 (U = 1.7 eV on Mn) fit to collinear orders' energies, with a classical Monte Carlo", "program": "The DFT code and UppASD 6.0.2", "known_error": "On oxides and fluorides with a U it was mostly too low, and came within a quarter of the measured ordering temperature for 7 of 9 in our first test but only 1 of 11 in a second, where it gave 0.1 to 2 times the measured one, and it was far too high for a ferromagnetic iodide."}, "notes": ["These values belong to the calculated collinear order, which may well not be the real one, and another order would have others.", "The couplings are from the energies of collinear orders, with the relaxed crystal held. 10 runs were made, in cells of up to 32 atoms. The k-meshes have 16 to 36 points.", "The model leaves out anisotropy, which can hold a collinear order against a small gain.", "The Curie–Weiss temperature is much rougher than an ordering temperature, and can have the wrong sign where couplings compete.", "A coupling's neighbours are the number of such pairs that an atom of its first site has, on average.", "With the same couplings, quantum spins S would have mean-field and Curie–Weiss temperatures (S + 1)/S times as large as these classical ones.", "With a U the couplings and magnons may still be too strong. Classical spins order too low, which can hide that in the temperature.", "The values leave out spin–orbit coupling.", "The remaining notes are on the crystal's structure and ground state.", "r²SCAN leaves the 4f electron of trivalent Ce at the Fermi level, which can make an insulator a metal. A partly filled 4f shell has several states in r²SCAN, and a calculation can end in one that is up to 0.1 eV per atom above the lowest.", "In our tests on five chlorides and bromides, the gap in r²SCAN with a U was up to 1.5 eV too narrow.", "With spin–orbit coupling a gap in r²SCAN+U+rVV10 is usually too narrow, so it needn't be nearer the real one than the gap without.", "r²SCAN+U+rVV10 can choose the wrong magnetic order, or give one to a crystal that really has none."], "caution": "Some of these results are doubtful; see the notes after them.", "values": {"curie_temperature_K": null, "mean_field_temperature_K": null, "curie_weiss_temperature_K": 3.5, "model_keeps_the_order": false, "magnon_bandwidth_meV": null, "mean_spins_with_what_they_induce_μB": {"Mn": 5.0}, "chief_couplings": [{"pair": "Mn–Mn", "distance_Å": 7.18, "neighbours": 2, "J_meV": 0.52}, {"pair": "Mn–Mn", "distance_Å": 7.25, "neighbours": 6, "J_meV": -0.03}]}, "structure": {"cell": {"a": 7.246, "c": 7.181}, "sites": [["Ce", "1a", 0, 0, 0], ["Mn", "1b", 0, 0, 0.5], ["I", "6k", 0.3262, 0, 0.2616]], "relaxed_in": "r²SCAN+U+rVV10 (U = 1.7 eV on Mn)", "starting_structure": "a calculated one from the Alexandria database"}, "ground_state": {"method": "r²SCAN+U+rVV10", "program": "dft", "energy_above_hull_meV_per_atom": 61, "magnetic_order": "ferromagnetic", "kind_of_order_is_decided_in_this_method": false}, "notes_on_the_results": {"notes": ["They are fitted to E = −Σ J e·e over pairs of unit vectors, so a positive J favours parallel spins. There are 2 couplings, out to 7.2 Å, which take in those of longer bonds. The fit misses the energies by 0.04 meV per spin, where those energies span 1.2 meV per spin. So large a misfit could hide weak couplings that matter, so the results are rough.", "All of one atom's couplings add up to: Mn +0.90 meV.", "Cooled in UppASD, the model ends in a spiral with a period of about 11 Å, 0.11 meV per spin below this order. That gain is 20.1% of the cooled state's energy. In that state the Mn–Mn pairs at 7.25 Å that are parallel in this order have a mean cosine of −0.50.", "In a classical Monte Carlo (UppASD) the cooled state orders at 1.2 K, against 4.3 K in mean field. Since that state isn't the collinear order that was calculated, neither of its temperatures is given as a value.", "The remaining notes are on the crystal's structure and ground state.", "The crystal's relaxation began in space group C2/m with 8 atoms in the primitive cell, and ended within 0.03 Å of the higher symmetry of space group P-31m.", "Another structure of this formula, one built by analogy with a form of BaUI₆, in space group C2/c, lies 17 meV per atom below the crystal.", "The magnetic order is undecided, since the lowest states are too close to rank with confidence. The spins lie 7.2 Å or more apart and hardly couple, so they would be paramagnetic at all but the lowest temperatures.", "Its Ce comes out tetravalent, with no moment, which is doubtful in a compound without N, O, F or Cl: in our tests Ce was trivalent in all 30 such compounds that had a gap and a measured structure, though most of their formulas ask for that. So the real crystal, if it exists, may have moments on Ce, and then a narrower gap or none, whatever the method's usual error."]}, "run_times": {"this_property": ["r²SCAN+U+rVV10 single point, 10 runs (spin-polarised): from 36 s (16 atoms, 36 k-points) to 6.6 min (32 atoms, 16 k-points) on 16 vCPUs, summing to 23 min.", "UppASD, classical Heisenberg Monte Carlo temperature scan with the model's ground state (1 spin and 4 couplings per cell, supercells of some thousands of spins): 24 s on 16 vCPUs (AMD EPYC).", "Together these used 6.4 vCPU-hours."]}}